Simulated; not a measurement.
{"series": "Permittivity and gap: perovskite ATiO₃ with 1 Y for Ti and 1 interstitial H in 8 formula units, in the lowest arrangement found, stress-free", "what_changes": "A", "about": "These values are gathered from the members' own records, and the series may have further members that aren't given here. A pair of members is compared in the methods that have both. The methods disagree on it if two put it in opposite orders, each by more than any stated margin, and it's otherwise too close to tell if one is within that margin. Signs are counted likewise. A percentage is null where the mean size is within the margin. Agreement between methods doesn't show that they're right.", "quantities": [{"quantity": "1000 over the mean static permittivity", "methods_and_checks": [{"for": ["Ba"], "about": "DFT in VASP at 0 K, in small ordered cells, from structures that the learned potential PET-MAD proposed. Each functional has its own relaxations. A ferroelectric cell's permittivity is that of one frozen domain. So a dopant or strain that makes it more polar can lower it here, and yet raise it at room temperature, by bringing the Curie point nearer. No such permittivity has a check against measurements. Of the checks against measurements that bear on such cells, r²SCAN+rVV10 passed 2 and missed 3, as the members' records say. It missed the check of changes with doping and alloying. A doped cell is one arrangement in one shape of cell, either of which can decide the sign of a change."}, {"for": ["Ca"], "about": "DFT in VASP at 0 K, in small ordered cells, from structures that the learned potential PET-MAD proposed. Each functional has its own relaxations. A ferroelectric cell's permittivity is that of one frozen domain. So a dopant or strain that makes it more polar can lower it here, and yet raise it at room temperature, by bringing the Curie point nearer. No such permittivity has a check against measurements. Of the checks against measurements that bear on such cells, r²SCAN+rVV10 passed 2 and missed 3, as the members' records say. It missed the check of changes with doping and alloying. A doped cell is one arrangement in one shape of cell, either of which can decide the sign of a change. Undoped CaTiO₃'s permittivity in r²SCAN+rVV10 is about 290 to 590 along its axes, against a measured 170 at room temperature (quoted by Železný and others)."}, {"for": ["Sr"], "about": "DFT in VASP at 0 K, in small ordered cells, from structures that the learned potential PET-MAD proposed. Each functional has its own relaxations. A ferroelectric cell's permittivity is that of one frozen domain. So a dopant or strain that makes it more polar can lower it here, and yet raise it at room temperature, by bringing the Curie point nearer. No such permittivity has a check against measurements. Of the checks against measurements that bear on such cells, r²SCAN+rVV10 passed 2 and missed 3, as the members' records say. It missed the check of changes with doping and alloying. A doped cell is one arrangement in one shape of cell, either of which can decide the sign of a change. Undoped SrTiO₃ is slightly ferroelectric here in r²SCAN+rVV10 and PBEsol, but not in the LDA, so a change that undoes this can raise its permittivity. The real crystal isn't polar even when cold, because of its ions' quantum motion, which is left out here."}], "members": [{"member": "Ba", "note": "By formal charges, its ions' shifts give a polarisation in µC/cm² of 22.9 in r²SCAN+rVV10, 23.9 in PBEsol and 21.9 in the LDA. Its own record lists a doubt.", "r²SCAN+rVV10": 30.2, "PBEsol": 25.8, "LDA": 20.6}, {"member": "Ca", "note": "By formal charges, its ions' shifts give a polarisation in µC/cm² of 12.5 in r²SCAN+rVV10, 12.9 in PBEsol and 10.3 in the LDA. Its own record lists a doubt.", "r²SCAN+rVV10": 13.4, "PBEsol": 14.1, "LDA": 9.5}, {"member": "Sr", "note": "By formal charges, its ions' shifts give a polarisation in µC/cm² of 21.1 in r²SCAN+rVV10, 23.3 in PBEsol and 19.9 in the LDA. Its own record lists a doubt.", "r²SCAN+rVV10": 15.6, "PBEsol": 16.5, "LDA": 15.8}], "agreement": {"margin": 0.4, "all methods": {"on_each_member's_sign": {"agree": 3, "disagree": 0}, "on_each_pair's_order": {"agree": 3, "disagree": 0}}, "PBEsol against r²SCAN+rVV10": {"on_each_member's_sign": {"agree": 3, "disagree": 0}, "on_each_pair's_order": {"agree": 3, "disagree": 0}, "mean_difference": -0.933, "mean_absolute_difference_as_percent_of_the_mean_size": 10.1, "mean_absolute_difference_in_changes_between_members_as_percent_of_their_mean_size": 31.5}, "LDA against r²SCAN+rVV10": {"on_each_member's_sign": {"agree": 3, "disagree": 0}, "on_each_pair's_order": {"agree": 3, "disagree": 0}, "mean_difference": -4.43, "mean_absolute_difference_as_percent_of_the_mean_size": 23.1, "mean_absolute_difference_in_changes_between_members_as_percent_of_their_mean_size": 58.3}}}, {"quantity": "the permittivity between fields of ±1 MV/cm along the most polarisable axis", "methods_and_checks": ["DFT in VASP at 0 K, in small ordered cells, from structures that the learned potential PET-MAD proposed. Each functional has its own relaxations. Of the checks against measurements that bear on such cells, r²SCAN+rVV10 passed none and missed 1, as the members' records say. A doped cell is one arrangement in one shape of cell, either of which can decide the sign of a change."], "members": [{"member": "Ba", "note": "The field switches it in r²SCAN+rVV10 and PBEsol. Its own record lists a doubt.", "r²SCAN+rVV10": 81.5, "PBEsol": 82.6, "LDA": 129.0}, {"member": "Ca", "note": "The field switches it in every functional. Its own record lists a doubt.", "r²SCAN+rVV10": 134.0, "PBEsol": 144.0, "LDA": 126.0}, {"member": "Sr", "note": "Its own record lists a doubt.", "r²SCAN+rVV10": 127.0, "PBEsol": 150.0, "LDA": 106.0}], "agreement": {"margin": 3.8, "all methods": {"on_each_member's_sign": {"agree": 3, "disagree": 0}, "on_each_pair's_order": {"agree": 0, "disagree": 2, "too_close_to_tell": 1}}, "PBEsol against r²SCAN+rVV10": {"on_each_member's_sign": {"agree": 3, "disagree": 0}, "on_each_pair's_order": {"agree": 2, "disagree": 1}, "mean_difference": 11.4, "mean_absolute_difference_as_percent_of_the_mean_size": 10.0, "mean_absolute_difference_in_changes_between_members_as_percent_of_their_mean_size": 41.7}, "LDA against r²SCAN+rVV10": {"on_each_member's_sign": {"agree": 3, "disagree": 0}, "on_each_pair's_order": {"agree": 1, "disagree": 1, "too_close_to_tell": 1}, "mean_difference": 6.17, "mean_absolute_difference_as_percent_of_the_mean_size": 22.3, "mean_absolute_difference_in_changes_between_members_as_percent_of_their_mean_size": 130.5}}}, {"quantity": "the gap, in eV", "methods_and_checks": ["DFT in VASP at 0 K, in small ordered cells, from structures that the learned potential PET-MAD proposed. Each functional has its own relaxations, but for the hybrids and any G₀W₀, which are on the r²SCAN+rVV10 structures. Of the checks against measurements that bear on such cells, HSE06 passed 1 and missed none, as the members' records say. A doped cell is one arrangement in one shape of cell, either of which can decide the sign of a change."], "members": [{"member": "Ba", "note": "Its own record lists a doubt.", "r²SCAN+rVV10": 2.86, "PBEsol": 2.43, "LDA": 2.28, "HSE06": 4.02, "dielectric-dependent hybrid": 4.19}, {"member": "Ca", "note": "Its own record lists a doubt.", "r²SCAN+rVV10": 2.95, "PBEsol": 2.59, "LDA": 2.42, "HSE06": 4.14, "dielectric-dependent hybrid": 4.28}, {"member": "Sr", "note": "Its own record lists a doubt.", "r²SCAN+rVV10": 2.53, "PBEsol": 2.19, "LDA": 2.11, "HSE06": 3.68, "dielectric-dependent hybrid": 3.84}], "agreement": {"margin": 0.02, "all methods": {"on_each_member's_sign": {"agree": 3, "disagree": 0}, "on_each_pair's_order": {"agree": 3, "disagree": 0}}, "PBEsol against r²SCAN+rVV10": {"on_each_member's_sign": {"agree": 3, "disagree": 0}, "on_each_pair's_order": {"agree": 3, "disagree": 0}, "mean_difference": -0.377, "mean_absolute_difference_as_percent_of_the_mean_size": 13.5, "mean_absolute_difference_in_changes_between_members_as_percent_of_their_mean_size": 21.4}, "LDA against r²SCAN+rVV10": {"on_each_member's_sign": {"agree": 3, "disagree": 0}, "on_each_pair's_order": {"agree": 3, "disagree": 0}, "mean_difference": -0.51, "mean_absolute_difference_as_percent_of_the_mean_size": 18.3, "mean_absolute_difference_in_changes_between_members_as_percent_of_their_mean_size": 38.1}, "HSE06 against r²SCAN+rVV10": {"on_each_member's_sign": {"agree": 3, "disagree": 0}, "on_each_pair's_order": {"agree": 3, "disagree": 0}, "mean_difference": 1.17, "mean_absolute_difference_as_percent_of_the_mean_size": 42.0, "mean_absolute_difference_in_changes_between_members_as_percent_of_their_mean_size": 9.5}, "dielectric-dependent hybrid against r²SCAN+rVV10": {"on_each_member's_sign": {"agree": 3, "disagree": 0}, "on_each_pair's_order": {"agree": 3, "disagree": 0}, "mean_difference": 1.32, "mean_absolute_difference_as_percent_of_the_mean_size": 47.6, "mean_absolute_difference_in_changes_between_members_as_percent_of_their_mean_size": 4.8}}}]}